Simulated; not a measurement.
{"formula": "BiOCl", "space_group": "P4/nmm", "property": "the optical frequencies, with the atoms that move in each", "method": {"name": "lattice dynamics at Γ, starting from the crystal as relaxed in optB86b-vdW", "program": "VASP 6.6.1", "run_in": "optB86b-vdW", "as_run": ["VASP calculated the vibrations at Γ from displacements in optB86b-vdW, for the relaxed crystal."], "in_general": "The harmonic frequencies at the zone centre of the primitive cell are calculated in the ground state's own method and magnetic order, for a metal or an insulator. They leave out the longitudinal shift, anharmonicity and the rest of the zone, so they can't show that a crystal is stable. Against 15 or more crystals' measurements, r²SCAN's and HSE06's highest frequency was typically 2 or 3% off, more if soft. Our DFT code gives the force constants, or VASP the forces on displaced atoms, from which our own scripts take them. The scripts impose the crystal's symmetry and the acoustic sum rule, and find the modes."}, "notes": ["VASP calculated the vibrations at Γ from displacements in optB86b-vdW, for the relaxed crystal."], "values": {"lowest_optical_vibration_at_Γ_in_cm⁻¹": 70, "highest_vibration_at_Γ_without_the_longitudinal_shift_in_cm⁻¹": 466}, "structure": {"origin_choice": 2, "cell": {"a": 3.909, "c": 7.373}, "sites": [["Bi", "2c", 0.25, 0.25, 0.1719], ["O", "2a", 0.75, 0.25, 0], ["Cl", "2c", 0.25, 0.25, 0.6475]], "relaxed_in": "optB86b-vdW", "starting_structure": "a measured one from the Crystallography Open Database"}, "notes_on_the_results": {"notes": ["Optical vibrations at Γ in cm⁻¹, each with the element that has the largest share of its kinetic energy: 70 (×2, 100% Bi), 90 (×2, 80% Cl), 129 (84% Cl), 143 (78% Bi), 148 (×2, 100% Cl), 195 (78% Cl), 287 (×2, 91% O), 389 (100% O), 439 (×2, 100% O), 466 (93% O). In a polar crystal these are the transverse frequencies.", "Each element's frequency in cm⁻¹, if one of its atoms moved in every primitive cell, all in step, with the other atoms held, as a root mean square over sites and directions: Bi 94, O 385 and Cl 142. That leaves out the forces between an atom and its own copies, the nearest 3.9 Å away, so an atom that moved alone could be far faster. The root mean square of all the frequencies at Γ, with the three acoustic ones as zero, is 243 cm⁻¹."]}, "run_times": {"this_calculation": ["VASP, optB86b-vdW forces in one displaced cell for Γ phonons, 8 runs (6 atoms, 128 k-points): 50 s to 2.4 min each on 16 vCPUs, summing to 10 min."]}}